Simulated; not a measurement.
{"formula": "Sr8Ca2Mg", "space_group": "C2/m", "property": "relaxed structure and formation energy", "method": {"name": "r²SCAN", "program": "dft", "known_error": "On alloys and other crystals with few anions or none in our tests, it missed measured formation enthalpies by 0.05 eV per atom and volumes by 1.5% on average. Its competing phases and elements may have used any of our builds. Put on one zero, their energies agreed within 0.13 meV per atom in nine of ten, but about one magnetic run in fifty ended in another state."}, "notes": ["A learned potential took the relaxation's first steps, and DFT finished it. No distortion of lower symmetry was looked for, except any that an order of spins or orbitals brings, so the crystal may be unstable against one.", "The hull is built from a list of measured and predicted phases of these elements, in the same method. Most of those were relaxed by a learned potential and then loosely by DFT, which in a few left the potential's cell as it was.", "The states at the Fermi level are averaged over about 0.1 eV.", "A label such as Sr1 counts that element's sites, in the structure's order.", "The formation energy is relative to fcc Sr (ferromagnetic in r²SCAN, unlike the real metal; the moments lower that metal by about 8 meV per Sr atom), fcc Ca and hcp Mg."], "caution": "Some of these results are doubtful; see the notes after them.", "structure": {"cell": {"a": 23.356, "b": 4.406, "c": 11.081, "beta": 102.18}, "sites": [["Sr", "4i", 0.0969, 0, 0.4768], ["Sr", "4i", 0.186, 0, 0.8918], ["Sr", "4i", 0.3761, 0, 0.8419], ["Sr", "4i", 0.4619, 0, 0.2401], ["Ca", "4i", 0.2598, 0, 0.3622], ["Mg", "2a", 0, 0, 0]], "relaxed_in": "r²SCAN", "before_relaxation": {"source": "a calculated one from the Alexandria database", "space_group": "C2/m", "cell": {"a": 20.883, "b": 5.861, "c": 9.058, "beta": 104.43}, "sites": [["Sr", "4i", 0.0915, 0, 0.4416], ["Sr", "4i", 0.1779, 0, 0.9114], ["Sr", "4i", 0.3625, 0, 0.8179], ["Sr", "4i", 0.457, 0, 0.2608], ["Ca", "4i", 0.276, 0, 0.3683], ["Mg", "2a", 0, 0, 0]]}}, "values": {"formation_energy_eV_per_atom": 0.001, "energy_above_hull_meV_per_atom": 24, "cohesive_energy_eV_per_atom": 1.84, "band_gap_eV": 0.0, "states_at_fermi_level_per_eV_per_atom": 0.77, "unenhanced_sommerfeld_coefficient_mJ_per_K2_per_mol_of_atoms": 1.83, "density_g_per_cm3": 2.4, "volume_Å3_per_atom": 50.67, "magnetic_order": "ferromagnetic", "kind_of_order_is_decided_in_this_method": false, "net_moment_μB_per_formula_unit": 0.47, "dimensions_of_bonding": 3, "is_polar": false, "nearest_neighbours_Å": {"Sr–Mg": 3.7, "Ca–Ca": 3.87, "Sr–Ca": 3.99}, "neighbours": {"Sr1": "3 Ca (2 at 4.09 and 1 at 4.26 Å) and 10 Sr at 4.26 to 4.66 Å", "Sr2": "2 Ca at 3.99 Å and 10 Sr at 4.06 to 4.63 Å", "Sr3": "2 Mg at 3.76 Å, 9 Sr at 4.07 to 4.59 Å and 2 Ca at 4.12 Å", "Sr4": "2 Mg at 3.70 Å and 10 Sr at 4.07 to 4.44 Å [distorted anticuboctahedron]", "Ca": "4 Ca (2 at 3.87 and 2 at 4.41 Å) and 7 Sr at 3.99 to 4.26 Å", "Mg": "8 Sr (4 at 3.70 and 4 at 3.76 Å) [cube]"}, "lowest_mixture_of_other_formulas": [{"formula": "Sr", "share_of_atoms": 0.455}, {"formula": "Sr2Ca", "space_group": "P-3m1", "share_of_atoms": 0.409, "formation_energy_eV_per_atom": -0.01, "structure_is_from": "our own calculations"}, {"formula": "CaMg2", "space_group": "P6_3/mmc", "share_of_atoms": 0.136, "formation_energy_eV_per_atom": -0.131, "structure_is_from": "the Materials Project"}], "energy_above_that_mixture_meV_per_atom": 24}, "notes_on_the_results": {"notes": ["The crystal's relaxation moved far from the starting structure.", "Another structure of this formula, one from Alexandria in space group C2/m too but with its atoms arranged differently, lies 19 meV per atom above the crystal.", "The magnetic order is undecided, since a rougher run with opposed spins, which are slight within the atomic spheres, ended near or below parallel spins and wasn't followed up. DFT often gives a metal weak moments that the real one lacks, so this one's may not be real.", "In its magnetic order, a distortion shifts atoms by up to 0.02 Å, which is averaged out in the structure that is given."]}, "run_times": {"relaxation_and_ground_state": ["The learned potential PET-MAD, first guess at the structure, which DFT may not use (11 atoms): 15 s on 4 vCPUs (AMD EPYC).", "r²SCAN single point, 2 runs (11 atoms): 17 s (80 k-points, light settings) and 39 s (24 k-points, spin-polarised) on 4 vCPUs.", "r²SCAN single point, 15 runs (spin-polarised, light settings): from 39 s (11 atoms, 80 k-points) to 2.0 min (22 atoms, 40 k-points) on 16 vCPUs, summing to 18 min.", "r²SCAN relaxation, 8 runs (11 atoms): from 27 s (80 k-points, 7 steps) to 6.8 min (192 k-points, spin-polarised, 10 steps) on 16 vCPUs, summing to 25 min.", "r²SCAN single point (11 atoms, 80 k-points, spin-polarised, light settings): 4.7 min on 16 vCPUs (Intel Xeon).", "r²SCAN single point with band energies (11 atoms, 192 k-points, bands at 130 k-points, spin-polarised): 3.7 min on 16 vCPUs (AMD EPYC).", "Together these used 14 vCPU-hours."]}}